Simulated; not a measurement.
{"fragment": "Si2Cl6", "formula": "Si2Cl6", "covered_by": "Si*, 16 in the cell, or 13.7 a nm²", "face": "CoSi(100)", "about": "Part of a network of reactions for the thermal atomic layer deposition of CoSi on itself. The slab was cut from the crystal at rev-vdW-DF2's lattice (a = 4.419 Å), and is 7.5 Å thick, with its lowest 50% of atoms held and Co and Si outermost. In rev-vdW-DF2 it had the lowest surface energy, by only 1 to 3%, of 29 endings of 6 low-index faces that aren't polar, each in its smallest cell, at chemical potentials midway between those of the film's equilibria with its two neighbouring solids. In rev-vdW-DF2's tests of this slab with Cl, CO and an adatom, a finer k-mesh than the energies' moved an energy of adsorption by up to 0.008 eV (0.5%), a wider cell (where the site was the same) by 0.005 eV (0.3%), and more held layers by 0.01 eV (0.7%), where the percentages are of those energies' mean size. The clean slab has no moment in rev-vdW-DF2, but r²SCAN+rVV10 has a magnetic state that is 20 meV an atom lower, which isn't used.", "method": "Plane-wave PAW DFT in our DFT code. rev-vdW-DF2 made the structures and vibrations, from starts that learned potentials proposed, and r²SCAN+rVV10, optB88-vdW and RPBE are single points on those structures. optB88-vdW is close kin to rev-vdW-DF2, so their agreement shows little. RPBE has no dispersion, so it binds large fragments too weakly, to the slab and to each other. A star marks what is adsorbed. Energies are electronic, with no zero-point energy unless they say so. PET-MAD ran with D3 dispersion. The slab is Co48Si48, with its lowest 48 atoms held, in a cell of 1.17 nm² by 30 Å, with a dipole correction. Its k-mesh is 2×2 shifted for structures and 3×3 for energies, which are extrapolated from a Gaussian smearing of 0.2 eV. Each energy had a search for lower electronic states. rev-vdW-DF2's also tested for a magnet, and the other methods have spin only where it found one. In a bond or a structure the slab's atoms are marked (s) and the layer's (l), and z is from the slab's highest atom under the layer alone. Atoms count as bonded within 1.22 times the sum of their covalent radii plus 0.1 Å, and hollows of different stacking aren't told apart. Wavenumbers are with the slab held still, so by the reduced mass the stretch of a bond to one of its atoms is too low, by up to about half where that atom is much the lighter. The layer is held still too, so the stretch of a heavy atom's bond to one of its light atoms can be several times too low. The layer serves as the surface. Its atoms stay near their places in the lowest arrangement found in which all touch the slab, and none of the slab's moves by over about 1.8 Å. Each energy is taken against that layer alone. Whatever the equation names is added to the whole layer. Whether such a layer would form, or last at a process's temperature, isn't tested here.", "the_layer_alone_in_rev-vdW-DF2": {"copies_by_their_bonds": {"Si to 1 Co and 1 Si": 6, "Si to 2 Co and 1 Si": 3, "Si to 1 Co": 2, "Si to 2 Co and 2 Si": 2, "Si to 1 Si": 2, "Si to 2 Co and 3 Si": 1}, "contacts_of_bonding_length_between_copies": {"Si–Si": 22}}, "known_errors": ["Against 9 binding energies of H, O and small molecules on Ru, Rh and Ir, derived from measurements, the mean absolute error was 0.33 eV (29% of the mean size) in rev-vdW-DF2, 0.49 (43%) in r²SCAN+rVV10, 0.33 (29%) in optB88-vdW and 0.29 (25%) in RPBE. In rev-vdW-DF2, all of them were too strong. RPBE's error is mostly that of NH₃ and two alkanes, which it binds too weakly or not at all. In rev-vdW-DF2, 7 differences between them of over 0.2 eV (0.61 on average) were 25% off, and 100% had the right sign. So rev-vdW-DF2 missed our pass mark (0.2 eV and 25%, with differences under 50% off and 85% right in sign). Trends between faces are barely tested. No measured case had a halogen, a precursor or a large ligand, or was on Mo or a compound.", "That check is of clean faces. Among spectators only two values were checked, water's binding among O on Ru and CO's barrier to burning among O on Rh (with 0.44 of a layer, against the measured 0.5), and the mean absolute error was 0.18 eV (20% of the mean size) in rev-vdW-DF2, 0.33 (37%) in r²SCAN+rVV10, 0.18 (21%) in optB88-vdW and 0.27 (30%) in RPBE. These are too few for a pass.", "A lower arrangement may exist. A fragment that is no step's reactant has seldom had such a start.", "Of 161 random states and tops on covered faces, a search twice as long from another seed found one lower by over 0.1 eV for 29 (18%), by 1.12 eV at most, and only a higher one for 25. It found one for 1 of the 2 that had none.", "In 14 random cases with no spin in the narrower cells, VASP's r²SCAN+rVV10 gave the saddles' heights over their two ends within 0.008 eV of this program's on average (1.0% of their mean size), and 0.04 eV at worst."], "search": "The learned potential PET-MAD relaxed 112 starts, and then 96 changes to the lowest. The starts brought the free molecule down onto the layer, so a lower form may lie behind a barrier. Another learned potential relaxed the lowest again, with more starts. DFT relaxed 5 of the proposed structures.", "reaction": "Si2Cl6(g) → Si2Cl6*", "its_energy_eV": {"covered": {"rev-vdW-DF2": -0.61, "r²SCAN+rVV10": -0.62, "optB88-vdW": -0.79, "RPBE": 0.42, "range": "1.21 eV, 198% of their mean size (0.18 eV without RPBE)", "signs": "differ, but only by RPBE's"}, "clean": {"rev-vdW-DF2": -1.74, "r²SCAN+rVV10": -1.86, "optB88-vdW": -1.77, "RPBE": 0.14}}, "rise_from_the_clean_face_eV": {"rev-vdW-DF2": 1.13, "r²SCAN+rVV10": 1.24, "optB88-vdW": 0.99, "RPBE": 0.28, "range": "0.96 eV, 105% of their mean size (0.25 eV without RPBE)", "signs": "agree"}, "in_rev-vdW-DF2": {"bonded": "no bond to the slab", "bonded_on_the_clean_face": "Cl to 1 Co (×3); Si to 1 Co", "bonds_to_the_slab_Å": "none, and the nearest contact is 3.60 Å", "own_bonds_Å": {"Cl1–Si2": 2.06, "Si2–Cl3": 2.05, "Si2–Cl4": 2.05, "Si2–Si5": 2.36, "Si5–Cl6": 2.05, "Si5–Cl7": 2.05, "Si5–Cl8": 2.05}, "bader_charge_e": -0.08, "bader_charges_e": {"Cl1": -0.73, "Si2": 2.14, "Cl3": -0.71, "Cl4": -0.74, "Si5": 2.14, "Cl6": -0.73, "Cl7": -0.74, "Cl8": -0.71}, "work_function_eV": {"the_layer_alone": 4.54, "with_it": 4.49}, "wavenumbers_cm-1": "12 13 17 31 36 39 45 70 76 114 118 126 163 169 194 198 225 324 427 555 556 562 576 582", "structure_Å": "Cl1 0.00 0.00 5.60; Si2 0.87 1.85 5.83; Cl3 1.82 1.90 7.65; Cl4 2.29 2.14 4.37; Si5 -0.80 3.52 5.82; Cl6 -0.05 5.24 5.00; Cl7 -2.48 2.94 4.80; Cl8 -1.34 3.89 7.76"}, "notes": ["Si2Cl6* is bound differently on the clean face (Cl to 1 Co (×3); Si to 1 Co), so the two faces' values are of unlike states."], "doubts": ["Some of these results are doubtful; see the notes after them."], "notes_on_the_results": {"doubts": ["In rev-vdW-DF2 2 of 5 starts of Si2Cl6* on the clean face didn't stay as they were. The lowest of those became SiCl2SiCl3* + Cl*, 0.03 eV above the given state, which may be short-lived."]}, "run_times": ["a search for a fragment's layers with the learned potential PET-MAD (120 atoms): 4,148 s on 16 vCPUs (AMD EPYC).", "anneals by molecular dynamics, and relaxations with a learned potential, and not DFT (112 atoms): 157 s on one shared H100.", "relaxations with a learned potential, and not DFT, 2 runs (112 to 120 atoms): 2 to 25 s each on one shared H100.", "rev-vdW-DF2 relaxation of a slab in our DFT code, 9 runs (112 to 120 atoms): 84 to 330 s each on 16 vCPUs (AMD EPYC, Intel Xeon).", "rev-vdW-DF2 single point on a slab in our DFT code, with a search for lower electronic states, 4 runs (112 to 120 atoms): 37 to 799 s each on 16 vCPUs (AMD EPYC, Intel Xeon).", "a search for a fragment's poses with the learned potential PET-MAD (120 atoms): 897 s on 16 vCPUs (AMD EPYC).", "r²SCAN+rVV10 single point on a slab in our DFT code, with a search for lower electronic states, 2 runs (112 to 120 atoms): 247 to 364 s each on 16 vCPUs (AMD EPYC, Intel Xeon).", "optB88-vdW single point on a slab in our DFT code, with a search for lower electronic states, 2 runs (112 to 120 atoms): 41 to 141 s each on 16 vCPUs (AMD EPYC, Intel Xeon).", "RPBE single point on a slab in our DFT code, with a search for lower electronic states, 2 runs (112 to 120 atoms): 68 to 92 s each on 16 vCPUs (AMD EPYC, Intel Xeon).", "rev-vdW-DF2 force constants of an adsorbate by finite differences in our DFT code, 2 runs (120 atoms): 439 to 1,042 s each on 16 vCPUs (AMD EPYC, Intel Xeon)."]}